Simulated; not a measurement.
{"formula": "MnFeF5·2H2O", "space_group": "Imma", "property": "magnetic ground state among collinear orders", "method": {"name": "r²SCAN+U (U = 1.7 eV on Mn and 2.5 eV on Fe)", "program": "dft", "known_error": "On oxides and halides with a U in our tests, it told rightly whether a magnet has a net moment or is an antiferromagnet in 158 of 184, missed measured ordered moments by 0.3 μB on average, and gave an order to 10 of 11 that really have none. Its competing phases and elements may have used one too. Put on one zero, their energies agreed within 0.13 meV per atom in nine of ten, but about one magnetic run in fifty ended in another state."}, "notes": ["The moments are spins alone, and a site's is that within a sphere whose radius is about 0.4 of its atom's shortest bond.", "A label such as F1 counts that element's sites, in the structure's order.", "In our tests on five chlorides and bromides, the gap in r²SCAN with a U was up to 1.5 eV too narrow. We have tested no fluoride, whose gap may be several eV too narrow."], "caution": "Some of these results are doubtful; see the notes after them.", "structure": {"cell": {"a": 7.58, "b": 10.953, "c": 6.614}, "sites": [["Mn", "4a", 0, 0, 0], ["Fe", "4c", 0.25, 0.25, 0.25], ["O", "8h", 0, 0.0678, 0.6948], ["H", "16j", 0.1024, 0.0897, 0.6142], ["F", "4e", 0, 0.25, 0.3269], ["F", "16j", 0.2085, 0.1243, 0.0504]], "relaxed_in": "r²SCAN+U (U = 1.7 eV on Mn and 2.5 eV on Fe)", "starting_structure": "a measured one from the Crystallography Open Database"}, "values": {"magnetic_order": "ferrimagnetic", "kind_of_order_is_decided_in_this_method": true, "net_moment_μB_per_formula_unit": 0.0, "site_moments_μB": {"Mn": 4.24, "Fe": -4.07, "F1": -0.14, "F2": -0.06}, "list_of_orders": [{"order": "the ground state's order (spins opposed in all of the Fe–Mn pairs at 3.72 Å, none of the Fe–Fe pairs at 3.81 Å and none of the Mn–Mn pairs at 5.48 Å)", "energy_meV_per_magnetic_atom": -58}, {"order": "spins opposed in 3/4 of the Fe–Mn pairs at 3.72 Å, half of the Fe–Fe pairs at 3.81 Å and half of the Mn–Mn pairs at 5.48 Å", "energy_meV_per_magnetic_atom": -55}, {"order": "spins opposed in 3/4 of the Fe–Mn pairs at 3.72 Å, half of the Fe–Fe pairs at 3.81 Å and none of the Mn–Mn pairs at 5.48 Å", "energy_meV_per_magnetic_atom": -55}, {"order": "spins opposed in half of the Fe–Mn pairs at 3.72 Å, all of the Fe–Fe pairs at 3.81 Å and all of the Mn–Mn pairs at 5.48 Å", "energy_meV_per_magnetic_atom": -53}, {"order": "parallel spins", "energy_meV_per_magnetic_atom": 0}]}, "measured": ["Measured on MnFeF5(H2O)2 (phase not stated): ordered moment 4.93 μB (for Mn, 1.5 K, Mn2+, neutron powder diffraction).", "Measured on MnFeF5(H2O)2 (phase not stated): ordered moment 3.43 μB (for Fe, 1.5 K, Fe3+, neutron powder diffraction).", "Measured: saturation moment per atom 0.192 μB (powder, spontaneous moment, low temperature, magnetization)."], "ground_state": {"method": "r²SCAN+U", "program": "dft", "energy_above_hull_meV_per_atom": 0}, "notes_on_the_results": {"notes": ["By their coarse meshes of k-points, the list's energies can be several meV off.", "Spins are opposed in all of the Fe–Mn pairs at 3.72 Å and in none of the Fe–Fe pairs at 3.79 Å. The pairs that F bridges at over 140° are Fe–F–Fe at 3.79 Å (150°), all parallel.", "This is the lowest state found from 12 collinear starts. The list's distances and energies, per Mn or Fe atom, are from rougher runs with fewer k-points, on the structure relaxed from parallel spins. With the two compared states relaxed and with the full k-points, this state lies 64 meV per Mn or Fe atom below parallel spins. The list leaves out further states, from −52 up.", "By our own fit to the orders' energies, the couplings compete. So a non-collinear order, which this search leaves out, is likely to be lower."]}}